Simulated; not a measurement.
{"formula": "MgSc2Se4", "space_group": "Fd-3m", "property": "point defect", "of": {"defect": "Dy on Sc's site"}, "method": {"name": "r²SCAN supercell at one k-point, searched from several starting structures in PBEsol, corrected for its size, and set against HSE06's band edges, with the 4f electrons of Dy held in the core, as many as Dy³⁺ has", "program": "VASP 6.6.1, with our DFT code for the band edges and the permittivity, and pydefect 0.10.1 for the correction", "known_error": "This sort of defect wasn't checked systematically, but donors' levels deeper than 0.1 eV were 0.4 eV from measured ones on average, and anion vacancies' 0.6 eV; any level at which the 4f shell of Dy gains or loses an electron is missing, and so is any charge that needs one; formation energies were 0.5 eV off for Schottky and Frenkel pairs, nearly all in halides, and a like calculation of neutral oxygen vacancies was 0.8 eV off."}, "notes": ["The 4f electrons of Dy are held in the core, so any band edge, level or trapping that they would bring is left out.", "An electron that might trap itself beside it wasn't sought. Only the nearest neighbours are listed, so longer bonds may be left out.", "The remaining notes are on the crystal's structure and ground state.", "The gap in r²SCAN is typically 20 to 30% too narrow, by our tests."], "caution": "The crystal's structure or ground state is in some doubt; see the notes after the results.", "structure": {"origin_choice": 2, "cell": {"a": 11.176}, "sites": [["Mg", "8a", 0.125, 0.125, 0.125], ["Sc", "16d", 0.5, 0.5, 0.5], ["Se", "32e", 0.2575, 0.2575, 0.2575]], "relaxed_in": "r²SCAN", "starting_structure": "a calculated one from the Materials Project"}, "values": {"host_band_gap_eV": 2.03, "stable_charges": [0], "transition_levels": [], "formation_energy_with_fermi_level_at_valence_band_top_eV": {"0": 0.14}, "formation_energy_with_fermi_level_in_mid_gap_eV": 0.14, "growth_for_these_energies": {"favours_the_defect": "most", "chemical_potentials_from_elements_at_0_K_eV": {"Dy": -5.5, "Sc": -4.95}, "in_equilibrium_with": ["solid MgSe from the Materials Project", "solid Dy₂Se₃ (structure by analogy)"]}}, "ground_state": {"method": "r²SCAN", "program": "our DFT code", "energy_above_hull_meV_per_atom": 0, "magnetic_order": "none"}, "notes_on_the_results": {"notes": ["Charges from +2 to −2 were calculated, in a supercell of 56 atoms whose images lie 11.2 Å apart. There, at one mean-value k-point, away from Γ, VASP relaxed 14 defect structures with PBEsol, and then, with r²SCAN, the best at each charge that the defect held. A relaxation stops, often at its first step in the second functional, once it is predicted to gain under 4 meV more in the first or 8 meV in the second, and that gain is counted. One that runs out of steps may have up to 50 meV left. The size correction (after Kumagai and Oba) uses a static permittivity of 14.6.", "Aligned by the mean electrostatic potential, HSE06's valence-band top lies 0.25 eV below r²SCAN's, and its conduction-band bottom 0.24 eV above r²SCAN's, whose gap is 1.54 eV with the supercell's settings. Unless it is said below, a deep level stays put while those edges move, so its depth changes by that edge's shift.", "The defect is neutral at every Fermi level, with no level in the gap.", "At a charge of 0, it has 6 Se at 2.83 Å, where Sc had 6 Se at 2.71 Å.", "The remaining notes are on the crystal's structure and ground state.", "Learned potentials relaxed some other structures of this formula and put them higher, and DFT didn't calculate them, so one may still be lower."]}, "run_times": {"this_property": ["Our DFT code, r²SCAN single point (14 atoms, 3×3×3 k-mesh): 5 s on 4 vCPUs (AMD EPYC 9R45).", "Our DFT code, HSE06 single point (14 atoms, 3×3×3 k-mesh): 29 s on 16 vCPUs (AMD EPYC).", "Our DFT code, r²SCAN single point with band energies (14 atoms, 4×4×4 k-mesh, bands at 4 k-points): 10 s on 4 vCPUs (AMD EPYC).", "Our DFT code, r²SCAN DFPT Γ-point phonons, permittivity and Born charges with their ground state (14 atoms, 4×4×4 k-mesh, further k-points of its own for the field's response): 1.8 min on 4 vCPUs (AMD EPYC 9R45).", "pydefect, finite-size charge corrections, 13 runs: 2 to 4 s each on 4 vCPUs (AMD EPYC), summing to 33 s.", "Its runs, timed or not, include those on the perfect crystal, and any on an element, but not those behind its hull of competing phases."]}}